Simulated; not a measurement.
{"formula": "Ni3Pt", "space_group": "Pmmm", "property": "surface energy and work function", "of": {"face": "(0 0 1)", "terminations": ["Ni, with Ni at 1.21 Å and Pt at 2.57 Å beneath it as cut", "Ni, with Pt at 1.36 Å beneath it as cut"]}, "method": {"name": "r²SCAN on a slab", "program": "dft", "known_error": "In our r²SCAN tests on four faces of Fe and Ni, work functions were 0.25 to 1.0 eV too low, and Fe's mean surface energy matched measurement; other magnets' are untested."}, "notes": ["The slab was started in the crystal's magnetic order, and no other was tried at the face.", "The surface stress is rough: in our test on one face of a metal, it went from 0.8 to 1.9 N/m with the mesh and the thickness.", "The moments are sizes, for each element's outermost atoms, however deep those lie. Each is within a sphere whose radius is about 0.4 of its atom's shortest bond, so a change in that bond at the face changes the value by that alone.", "The cut breaks 54.0 Ni–Ni (2.41 to 2.51 Å) and 10.8 Ni–Pt (2.57 Å) bonds per nm², for the two new faces together.", "The slab's two sides differ, so its energy and stress are their means, and any pair of numbers is in the order of the terminations.", "The slab is bare and stoichiometric. A learned potential (PET-OMat) chose its cut and starting positions, from which r²SCAN relaxed it, with its middle held. A reconstruction may have been missed, and no other thickness was tried.", "The values leave out spin–orbit coupling.", "The remaining notes are on the crystal's structure and ground state.", "r²SCAN can give a metal moments that are too large, or that the real one lacks, and can choose the wrong order."], "values": {"mean_surface_energy_J_per_m2": 2.36, "work_function_eV": [4.11, 4.36], "mean_tensile_surface_stress_averaged_over_directions_N_per_m": 1.5, "outer_atoms_move_out_from_slab_middle_A": [{"Ni": -0.08}, {"Ni": -0.1}], "moment_within_spheres_of_topmost_atoms_μB": [{"Ni": 1.01, "Pt": 0.33}, {"Ni": 1.1, "Pt": 0.38}], "their_moment_within_spheres_in_the_crystal_μB": [{"Ni": 0.88, "Pt": 0.37}, {"Ni": 0.9, "Pt": 0.37}]}, "structure": {"cell": {"a": 2.622, "b": 3.531, "c": 5.146}, "sites": [["Ni", "1a", 0, 0, 0], ["Ni", "2t", 0.5, 0.5, 0.2346], ["Pt", "1c", 0, 0, 0.5]], "relaxed_in": "r²SCAN", "starting_structure": "a calculated one from the Alexandria database", "slab": {"atoms": 12, "thickness_A": 15.4, "surface_cell": {"a": 2.62, "b": 3.53, "gamma": 90.0}}}, "ground_state": {"method": "r²SCAN", "program": "dft", "energy_above_hull_meV_per_atom": 34, "magnetic_order": "ferromagnetic"}, "notes_on_the_results": {"notes": ["Another cut of this face gives 2.35 J/m², as the mean of its two sides.", "Another cut of this face gives 2.42 J/m².", "The remaining notes are on the crystal's structure and ground state.", "The crystal lies 34 meV per atom above another structure of this formula, one from the Materials Project in space group Pm-3m."]}, "run_times": {"this_property": ["The learned potential PET-OMat, first guess at the structure, which DFT may not use (4 atoms): 9 s on 4 vCPUs (AMD EPYC).", "The learned potential PET-OMat, screening and relaxations of candidate slabs, 3 runs (at most 96 atoms): from 21 s (1 face) to 1.8 min (12 faces) on 16 vCPUs (AMD EPYC), summing to 2.6 min.", "r²SCAN relaxation in a fixed cell, 6 runs (spin-polarised, cell with vacuum): from 45 s (20 atoms, 63 k-points, 4 steps) to 1.8 min (24 atoms, 84 k-points, 4 steps) on 16 vCPUs (AMD EPYC), summing to 6.7 min.", "r²SCAN single point, 11 runs (spin-polarised): from 17 s (4 atoms, 4,368 k-points) to 2.4 min (24 atoms, 168 k-points, cell with vacuum) on 16 vCPUs (AMD EPYC), summing to 11 min.", "Together these used 5.4 vCPU-hours.", "These runs were for 6 cuts of its faces together."]}}